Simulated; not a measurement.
{"formula": "C8H4N4S2", "space_group": "P2_1/c", "property": "band gap", "method": {"name": "HSE06, without phonons or spin–orbit coupling, but for the values that name the coupling", "program": "dft", "known_error": ""}, "values": {"band_gap_eV": 2.69, "gap_type": "direct", "valence_top_at": "Γ", "conduction_bottom_at": "Γ", "least_direct_gap_eV": 2.69, "band_gap_with_spin_orbit_eV": 2.69}, "structure": {"cell": {"a": 3.836, "b": 7.757, "c": 14.121, "beta": 98.11}, "sites": [["C", "4e", 0.089, 0.1487, 0.184], ["C", "4e", 0.1021, 0.1074, 0.5943], ["C", "4e", 0.1194, 0.6878, 0.9806], ["C", "4e", 0.1375, 0.5715, 0.3888], ["H", "4e", 0.1796, 0.0811, 0.25], ["H", "4e", 0.2404, 0.0574, 0.8821], ["N", "4e", 0.2043, 0.1903, 0.6757], ["N", "4e", 0.2406, 0.6545, 0.4706], ["S", "4e", 0.2713, 0.6034, 0.0946]], "relaxed_in": "r²SCAN+rVV10", "starting_structure": "a measured one from the Crystallography Open Database"}, "ground_state": {"method": "r²SCAN+rVV10", "program": "dft", "energy_above_hull_meV_per_atom": 298, "band_gap_eV": 1.95, "magnetic_order": "none"}, "notes_on_the_results": {"notes": ["Spin–orbit coupling doesn't change the gap in r²SCAN on this structure, and so is taken not to change HSE06's."]}, "run_times": {"this_property": ["HSE06 single point with band energies (36 atoms, 30 k-points, bands at 5 k-points): 17 s on 16 vCPUs (AMD EPYC).", "r²SCAN single point (36 atoms, 24 k-points): 8 s on 4 vCPUs (AMD EPYC).", "r²SCAN single point (36 atoms, 96 k-points): 13 s on 16 vCPUs (Intel Xeon).", "r²SCAN single point with band energies, 2 runs (36 atoms, 24 k-points): 7 s (bands at 5 k-points) and 8 s (bands at 62 k-points) on 16 vCPUs.", "r²SCAN+SOC single point with band energies (36 atoms, 24 k-points, with a search for the band edges over many further k-points): 45 s on 16 vCPUs (Intel Xeon).", "Together these used 25 vCPU-minutes.", "Of these, the runs added for a study of the band edges with spin–orbit coupling (methods run: r²SCAN, r²SCAN+SOC) used 20 vCPU-minutes.", "A calculation may also rest on runs that weren't added for it."]}}